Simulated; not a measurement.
{"formula": "Pd2ZrSb", "space_group": "P6_3/mmc", "property": "relaxed structure and formation energy", "method": {"name": "r²SCAN", "program": "dft", "known_error": "On compounds other than oxides and halides in our tests, it missed measured formation enthalpies by 0.06 eV per atom and volumes by 1.6% on average. Its competing phases and elements may have used any of our builds. Put on one zero, their energies agreed within 0.13 meV per atom in nine of ten, but about one magnetic run in fifty ended in another state."}, "notes": ["A learned potential took the relaxation's first steps, and DFT finished it. No distortion of lower symmetry was looked for, except any that an order of spins or orbitals brings, so the crystal may be unstable against one.", "The values with spin–orbit coupling rest on a further run, with no atom moved. All the others leave it out.", "The hull is built from a list of measured and predicted phases of these elements, in the same method. Most of those were relaxed by a learned potential and then loosely by DFT, which in a few left the potential's cell as it was.", "In our tests the cohesive energies of 22 transition metals missed by 0.4 eV per atom on average, and a compound carries its elements' errors in proportion.", "The states at the Fermi level are averaged over about 0.1 eV."], "values": {"formation_energy_eV_per_atom": -0.725, "energy_above_hull_meV_per_atom": 89, "cohesive_energy_eV_per_atom": 4.83, "band_gap_eV": 0.0, "states_at_fermi_level_per_eV_per_atom": 0.59, "unenhanced_sommerfeld_coefficient_mJ_per_K2_per_mol_of_atoms": 1.38, "density_g_per_cm3": 9.46, "volume_Å3_per_atom": 18.69, "magnetic_order": "none", "formation_energy_with_spin_orbit_eV_per_atom": -0.72, "band_gap_with_spin_orbit_eV": 0.0, "states_at_fermi_level_with_spin_orbit_per_eV_per_atom": 0.59, "dimensions_of_bonding": 3, "is_polar": false, "nearest_neighbours_Å": {"Pd–Sb": 2.7, "Pd–Zr": 2.91}, "neighbours": {"Pd": "3 Sb at 2.70 Å, 4 Pd (1 at 2.72 and 3 at 3.05 Å) and 4 Zr (3 at 2.91 and 1 at 3.00 Å)", "Zr": "8 Pd (6 at 2.91 and 2 at 3.00 Å) and 6 Sb at 3.37 Å", "Sb": "6 Pd at 2.70 Å and 6 Zr at 3.37 Å"}, "lowest_mixture_of_other_formulas": [{"formula": "Zr3Pd4Sb4", "space_group": "I-42m", "share_of_atoms": 0.611, "formation_energy_eV_per_atom": -0.832, "structure_is_from": "OQMD"}, {"formula": "ZrPd3", "space_group": "P6_3/mmc", "share_of_atoms": 0.333, "formation_energy_eV_per_atom": -0.847, "structure_is_from": "the Materials Project"}, {"formula": "PdSb", "space_group": "P6_3/mmc", "share_of_atoms": 0.056, "formation_energy_eV_per_atom": -0.429, "structure_is_from": "the Materials Project"}], "energy_above_that_mixture_meV_per_atom": 89}, "structure": {"cell": {"a": 4.449, "c": 8.722}, "sites": [["Pd", "4f", "1/3", "2/3", 0.5943], ["Zr", "2c", "1/3", "2/3", 0.25], ["Sb", "2a", 0, 0, 0]], "relaxed_in": "r²SCAN", "before_relaxation": {"source": "a calculated one from the Alexandria database", "space_group": "P6_3/mmc", "cell": {"a": 4.483, "c": 8.767}, "sites": [["Pd", "4f", "1/3", "2/3", 0.5943], ["Zr", "2c", "1/3", "2/3", 0.25], ["Sb", "2a", 0, 0, 0]]}}, "notes_on_the_results": {"notes": ["The formation energy is relative to fcc Pd (ferromagnetic in r²SCAN, unlike the real metal; the moments lower that metal by about 10 meV per Pd atom), ω-Zr (lower in r²SCAN than its usual form) and rhombohedral Sb.", "Learned potentials relaxed some other structures of this formula and put them higher, and DFT didn't calculate them. The nearest is in space group Fm-3m, and is estimated to lie about 75 meV per atom higher.", "The relaxed crystal is itself among the listed phases, one built by analogy with a form of Ni₂ZrSb.", "No lower state came from starting with parallel or opposed spins."]}, "run_times": {"relaxation_and_ground_state": ["The learned potential PET-MAD, first guess at the structure, which DFT may not use (8 atoms): 11 s on 4 vCPUs (AMD EPYC).", "r²SCAN single point, 8 runs: from 7 s (8 atoms, 256 k-points, light settings) to 25 s (16 atoms, 128 k-points, spin-polarised, light settings) on 4 vCPUs, summing to 1.7 min.", "r²SCAN single point, 2 runs (16 atoms, 128 k-points, spin-polarised, light settings): 12 to 15 s each on 16 vCPUs (AMD EPYC).", "r²SCAN relaxation (8 atoms, 405 k-points, 4 steps): 13 s on 4 vCPUs (AMD EPYC).", "r²SCAN single point with band energies (8 atoms, 405 k-points, bands at 147 k-points): 25 s on 4 vCPUs (Intel Xeon).", "r²SCAN single point with density of states (8 atoms, 196 k-points, 1,568-point k-mesh for the density of states): 15 s on 4 vCPUs (Intel Xeon).", "r²SCAN+SOC single point with density of states (8 atoms, 196 k-points, 1,568-point k-mesh for the density of states): 19 s on 16 vCPUs (AMD EPYC).", "Together these used 23 vCPU-minutes."]}}